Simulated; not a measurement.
{"formula": "CeAg2Br8", "space_group": "C2/m", "property": "electric field gradients and quadrupole couplings", "method": {"name": "r²SCAN+rVV10", "program": "dft", "known_error": "In our tests on 74 crystals, 83 quadrupole couplings of various elements lay typically 10% from the measured ones, and within 25% four times in five, though small ones can be far off."}, "notes": ["The gradients are for atoms at rest. Vzz is the tensor's principal value of largest size. A coupling is the size of eQVzz/h, for the isotope's tabulated quadrupole moment Q (Stone, IAEA, INDC(NDS)-0833, 2021). A site's number counts its element's sites in the structure's order.", "Spin–orbit coupling is left out, which can move the gradients at and beside Ce. In our tests it moved some heavy elements' by next to nothing, and Bi's in Bi₂Se₃ by over half.", "The remaining notes are on the crystal's structure and ground state.", "r²SCAN leaves the 4f electron of trivalent Ce at the Fermi level, which can make an insulator a metal. A partly filled 4f shell has several states in r²SCAN, and a calculation can end in one that is up to 0.1 eV per atom above the lowest."], "caution": "Some of these results are doubtful; see the notes after them.", "values": {"sites": {"Ag": {"Vzz_1e21_V_per_m2": 9.89, "asymmetry": 0.33}, "Ce": {"Vzz_1e21_V_per_m2": -6.92, "asymmetry": 0.58}, "Br1": {"Vzz_1e21_V_per_m2": -18.8, "asymmetry": 0.81, "Vzz_axis": "along b", "isotope": "79Br", "quadrupole_coupling_size_MHz": 141, "highest_NQR_line_MHz": 77.6}, "Br2": {"Vzz_1e21_V_per_m2": 101, "asymmetry": 0.09, "Vzz_axis": "towards a neighbouring Br", "isotope": "79Br", "quadrupole_coupling_size_MHz": 756, "highest_NQR_line_MHz": 378}, "Br3": {"Vzz_1e21_V_per_m2": -12.9, "asymmetry": 0.98, "isotope": "79Br", "quadrupole_coupling_size_MHz": 96.5, "highest_NQR_line_MHz": 55.5}}}, "structure": {"cell": {"a": 10.869, "b": 10.638, "c": 6.824, "beta": 111.35}, "sites": [["Ag", "4i", 0.1454, 0, 0.6056], ["Ce", "2a", 0, 0, 0], ["Br", "4i", 0.254, 0, 0.3223], ["Br", "4i", 0.4269, 0, 0.8237], ["Br", "8j", 0.0833, 0.1915, 0.7988]], "relaxed_in": "r²SCAN+rVV10", "starting_structure": "a calculated one from the Alexandria database"}, "ground_state": {"method": "r²SCAN+rVV10", "program": "dft", "energy_above_hull_meV_per_atom": 59, "magnetic_order": "none"}, "notes_on_the_results": {"notes": ["By Löwdin's projections, Br1's p orbital along the axis of Vzz holds 1.89 electrons, and the two across it 1.73 each on average; Br2's p orbital along the axis of Vzz holds 1.11 electrons, and the two across it 1.97 each on average; Br3's p orbital along the axis of Vzz holds 1.85 electrons, and the two across it 1.74 each on average. These counts move charge from anions to cations, so they compare only between sites with like neighbours, and to about 0.03 electron. In our tests such counts followed large changes of a gradient, but not always those of about 10%.", "Where the asymmetry is near 1, Vzz's sign and axis say little.", "The remaining notes are on the crystal's structure and ground state.", "At its size, the gap in r²SCAN+rVV10 is typically 20 to 40% too narrow, by our tests, and can be under half the real one.", "Its Ce comes out tetravalent, with no moment, which is doubtful in a compound without N, O, F or Cl: in our tests Ce was trivalent in all 30 such compounds that had a gap and a measured structure, though most of their formulas ask for that. So the real crystal, if it exists, may have moments on Ce, and then a narrower gap or none, whatever the method's usual error."]}, "run_times": {"this_property": ["r²SCAN+rVV10 single point with electric field gradients (11 atoms, 120 k-points): 44 s on 16 vCPUs (Intel Xeon).", "r²SCAN+rVV10 single point (11 atoms, 120 k-points): 22 s on 16 vCPUs (AMD EPYC).", "Together these used 18 vCPU-minutes."]}}